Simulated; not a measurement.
{"formula": "AsOF", "space_group": "Pna2_1", "property": "effective masses", "method": {"name": "r²SCAN+rVV10 without spin–orbit coupling or phonons, as the bare bands' conductivity masses, averaged over each edge's carriers at 300 K", "program": "The DFT code and BoltzTraP2 26.3.1", "known_error": "In our tests against HSE06 with spin–orbit coupling, r²SCAN's mean masses were 8% off for the electrons of 12 semiconductors and 13% off for the holes of nine, which were mostly too light."}, "notes": ["A carrier's mass is the harmonic mean over directions.", "The distance to the next band is the least at one k-point, among the states within 0.1 eV of the edge.", "Coordinates of k are in the reciprocal axes of the conventional cell.", "The remaining notes are on the crystal's structure and ground state.", "The gap in r²SCAN+rVV10 is typically 20 to 30% too narrow, by our tests."], "values": {"electron_mass_mₑ": 1.5, "electron_masses_by_direction_mₑ": {"along a": 1.3, "along b": 1.6, "along c": 1.7}, "electron_density_of_states_mass_mₑ": 2.3, "effective_density_of_conduction_states_at_300_K_per_cm3": 8.7e+19, "conduction_bottom_at": "near k = (0.4, 0, 0)", "distance_to_the_next_conduction_band_eV": 0.0, "hole_mass_mₑ": 1.8, "hole_masses_by_direction_mₑ": {"along c": 0.98, "along a": 2.5, "along b": 4.7}, "hole_density_of_states_mass_mₑ": 2.1, "effective_density_of_valence_states_at_300_K_per_cm3": 7.7e+19, "valence_top_at": "Γ", "distance_to_the_next_valence_band_eV": 0.1}, "structure": {"cell": {"a": 5.852, "b": 7.756, "c": 4.292}, "sites": [["As", "4a", 0.1752, 0.0692, 0], ["O", "4a", 0.0942, 0.9219, 0.2966], ["F", "4a", 0.1008, 0.2527, 0.2228]], "relaxed_in": "r²SCAN+rVV10", "starting_structure": "a calculated one from the Alexandria database"}, "ground_state": {"method": "r²SCAN+rVV10", "program": "dft", "energy_above_hull_meV_per_atom": 18, "magnetic_order": "none"}, "notes_on_the_results": {"notes": ["The remaining notes are on the crystal's structure and ground state.", "The crystal lies 18 meV per atom above another structure of this formula, one from Alexandria in space group Cc."]}, "run_times": {"this_property": ["r²SCAN+rVV10 single point with band energies, 6 runs (12 atoms, 48 k-points): from 7 s (bands at 60 k-points) to 15 s (bands at 320 k-points) on 16 vCPUs (AMD EPYC), summing to 70 s.", "r²SCAN+rVV10 single point with band energies (12 atoms, 48 k-points, bands at 1 k-point): 8 s on 4 vCPUs (AMD EPYC).", "BoltzTraP2, band interpolation and Boltzmann transport (12 atoms, 4 bands, 558 irreducible k-points): 21 s on 4 vCPUs (AMD EPYC).", "Together these used 21 vCPU-minutes."]}}